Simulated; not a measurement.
{"formula": "KNaTiO3", "space_group": "C2/c", "property": "band gap under pressure", "method": {"name": "r²SCAN, from cells of slightly less and more volume with the shape and atoms relaxed, at 0 K", "program": "dft", "known_error": "In our tests of r²SCAN on nine mostly stiff crystals without moments, the gap's dE/d ln V was on average 1.0 eV from the measured one and its dE/dP 7 meV per GPa, though a soft crystal's error per GPa can be many times that."}, "notes": ["The remaining notes are on the crystal's structure and ground state.", "In a wide-gap oxide of Ti, V, Nb, Ta, Mo or W, the gap in r²SCAN is typically 0 to 15% below the measured edge of absorption, by our tests."], "structure": {"cell": {"a": 5.763, "b": 10.953, "c": 5.457, "beta": 97.42}, "sites": [["K", "4e", 0, 0.237, 0.25], ["Na", "4e", 0, 0.9227, 0.25], ["Ti", "4e", 0, 0.5532, 0.25], ["O", "4e", 0, 0.7142, 0.25], ["O", "8f", 0.215, 0.4755, 0.4959]], "relaxed_in": "r²SCAN", "starting_structure": "a calculated one from the Materials Project"}, "values": {"gap_slope_with_pressure_meV_per_GPa": 24.7, "gap_slope_with_log_volume_eV": -1.57, "least_direct_gap_slope_with_log_volume_eV": -1.05, "hydrostatic_bulk_modulus_GPa": 63.4}, "ground_state": {"method": "r²SCAN", "program": "dft", "energy_above_hull_meV_per_atom": 0, "band_gap_eV": 4.14, "magnetic_order": "none"}, "notes_on_the_results": {"notes": ["With 2% less and more volume (steps of 0.02 in ln V), and the shape and atoms relaxed, the pressure changes by +1.34 and −1.20 GPa, which is a bulk modulus of 63.4 GPa. Each 1% of volume changes a by 0.37%, b by 0.36% and c by 0.20%, and the angles too.", "The r²SCAN gap changes by +33 meV when squeezed and by −29 meV when stretched, so dE/d ln V is −1.57 eV and dE/dP is 24.7 meV per GPa.", "The least direct gap changes by +21 meV when squeezed and by −21 meV when stretched, so its dE/d ln V is −1.05 eV and its dE/dP is 16.6 meV per GPa."]}, "run_times": {"this_property": ["r²SCAN relaxation in a fixed cell, 9 runs (12 atoms, 240 k-points): from 12 s (2 steps) to 22 s (4 steps) on 16 vCPUs (AMD EPYC), summing to 2.7 min.", "r²SCAN single point with band energies, 3 runs (12 atoms): from 15 s (64 k-points, bands at 67 k-points) to 16 s (60 k-points, bands at 66 k-points) on 4 vCPUs (AMD EPYC), summing to 47 s.", "Together these used 46 vCPU-minutes."]}}